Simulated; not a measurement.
{"formula": "CsLi2Sb", "space_group": "Pmmn", "property": "band gap", "method": {"name": "HSE06, without phonons or spin–orbit coupling, but for the values that name the coupling", "program": "dft", "known_error": "In our tests on 150 semiconductors to which it gave 1 to 4 eV, HSE06 missed the measured gap by 0.3 eV on average, and was up to about 1 eV too narrow in ionic ones."}, "notes": ["The change that spin–orbit coupling makes to the gap is from HSE06 made self-consistent with it.", "In our tests on 16 gaps under 4 eV, HSE06 with the coupling was 0.2 eV narrower than measured on average, and it can be 1 eV narrower in an ionic crystal."], "structure": {"origin_choice": 2, "cell": {"a": 4.794, "b": 7.475, "c": 6.993}, "sites": [["Cs", "2a", 0.25, 0.25, 0.1007], ["Li", "4e", 0.25, 0.0634, 0.5805], ["Sb", "2b", 0.25, 0.75, 0.3616]], "relaxed_in": "r²SCAN+rVV10", "starting_structure": "a calculated one, made by putting other elements into a structure from the Materials Project or the Crystallography Open Database and relaxing it with the learned potential PET-OMat"}, "values": {"band_gap_eV": 1.45, "gap_type": "direct", "valence_top_at": "Γ", "conduction_bottom_at": "Γ", "least_direct_gap_eV": 1.45, "band_gap_with_spin_orbit_eV": 1.39, "least_direct_gap_with_spin_orbit_eV": 1.39}, "ground_state": {"method": "r²SCAN+rVV10", "program": "dft", "energy_above_hull_meV_per_atom": 0, "band_gap_eV": 1.22, "band_gap_with_spin_orbit_eV": 1.17, "magnetic_order": "none"}, "run_times": {"this_property": ["HSE06 single point with band energies (8 atoms, 64 k-points, bands at 1 k-point): 12 s on 16 vCPUs (AMD EPYC).", "HSE06 single point (8 atoms, 16 k-points): 7 s on 16 vCPUs (AMD EPYC).", "HSE06+SOC single point (8 atoms, 16 k-points): 25 s on 16 vCPUs (AMD EPYC).", "Together these used 12 vCPU-minutes."]}}